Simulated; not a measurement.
{"formula": "Ba2NiReO6", "space_group": "Fm-3m", "property": "optical response and colour of a metal", "method": {"name": "r²SCAN+U (U = 2.4 eV on Ni)", "program": "dft", "known_error": "In our tests on 21 metals, its reflectance near 633 nm missed the measured one by 4 percentage points in the median, but by 19 to 28 in copper, TiN and AuAl₂, and in an earlier test by 38 in VN."}, "notes": ["The spectrum is that of independent particles, without local fields or spin–orbit coupling. The free electrons' damping isn't calculated, but taken as 0.1 eV. The transitions between bands are smeared by 0.1 eV, and their lifetimes, which would smooth peaks and dips, are left out.", "A reflectance is a flat surface's at normal incidence, and the colour is that of its mirror reflection in daylight. They and ε are means over polarisations. The film is free-standing and has that mean ε, and the sunlight is AM1.5G. The sphere is far smaller than the wavelength, and a value for a range is a mean over photon energy.", "These are the figures of the magnetic order that is given, and can change much with that order. The plasma energy and colour can be far off if the moments are false.", "The lowest plasmon is taken as the first energy at which ε₁ rises through zero with an ε₂ under 2, or under 5 if that zero is sharp. The strongest peak of energy loss can lie far higher.", "The remaining notes are on the crystal's structure and ground state.", "The magnetic orders were compared without spin–orbit coupling, which is strong on Re, and can change which is lowest.", "r²SCAN+U can choose the wrong magnetic order, or give one to a crystal that really has none."], "caution": "The crystal's structure or ground state is in some doubt; see the notes after the results.", "structure": {"cell": {"a": 8.061}, "sites": [["Ba", "8c", 0.25, 0.25, 0.25], ["Ni", "4a", 0, 0, 0], ["Re", "4b", 0.5, 0.5, 0.5], ["O", "24e", 0.2611, 0, 0]], "relaxed_in": "r²SCAN+U (U = 2.4 eV on Ni)", "starting_structure": "a calculated one from the Materials Project"}, "values": {"unscreened_plasma_energy_of_free_electrons_eV": 1.19, "lowest_plasmon_eV": 0.79, "interband_onset_eV": null, "width_of_clear_window_above_plasmon_eV": 2.39, "reflectance_percent": {"450 nm": 20, "550 nm": 18, "633 nm": 16, "650 nm": 15}, "permittivity_at_633_nm": {"ε1": 5.3, "ε2": 0.02}, "interband_ε2": {"0.5 eV": 0.89, "0.75 eV": 0.06, "1 eV": 0.0, "1.25 eV": 0.0, "1.5 eV": 0.0, "2 eV": 0.0, "3 eV": 0.79, "5 eV": 1.6}, "colour_CIELAB": {"L*": 49, "a*": -2, "b*": -5, "C*": 5}, "sunlight_absorbed_by_an_opaque_piece_percent": 81, "daylight_through_a_10_nm_film_percent": 92, "absorption_of_a_small_sphere_in_water_um2_per_um3": {"400 to 700 nm": 1.0, "700 to 1350 nm": 0.21}, "mean_interband_ε2_from_800_to_2500_nm": 0.09}, "ground_state": {"method": "r²SCAN+U", "program": "dft", "energy_above_hull_meV_per_atom": 29, "magnetic_order": "ferromagnetic"}, "notes_on_the_results": {"notes": ["With the transitions between bands, the lowest plasmon lies at 0.79 eV, where the mean ε₁ rises through zero and ε₂, with the free electrons' part, is 0.31.", "Up to 8 eV, the mean ε₂ of the transitions between bands has a local peak of 10 at 4.0 eV. It is already over 1 at 0.3 eV, the lowest energy that is looked at, so no onset is given. But it falls under 1 higher up. Counting only energies below 5 eV, it stays there longest from 0.49 eV, and that stretch ends at 3.18 eV. It stays under 1 from the plasmon up to 3.18 eV, which is a clear window of 2.39 eV.", "Between 0.5 and 5 eV, a small sphere of it in water absorbs with its most prominent peak at 0.63 eV, where its cross-section for each volume is 84 μm² per μm³ and ε is −3.5 + 0.80i. The sphere's plasmon needs ε₁ near −3.5 and a small ε₂.", "The remaining notes are on the crystal's structure and ground state.", "The lowest calculated mixture of competing phases rests on the fitted energy of Ni, with which that metal's compounds are usually off by 0.1 eV for each of its atoms, and seldom by over 0.3. Alloys and other metal-rich compounds of Ni are left out in r²SCAN+U, and one of them might lower the mixture.", "The Re ions lie on a symmetry axis and, by a rough count from the net moment, may have their d level partly filled. Uniform strains that split it led to no clearly lower state, but no run started from a Jahn–Teller distortion that alternates from ion to ion. So r²SCAN+U could have missed a gap that needs such a distortion, or an order of the orbitals or charges.", "The crystal comes out as a metal with its U, which suits insulators: a U favours moments, and an order of charges or orbitals that would open a gap can be missed.", "Spin–orbit coupling takes the ground state's density of states at the Fermi level from 0.49 to 0.32 per eV per atom."]}, "run_times": {"this_property": ["r²SCAN+U single point with independent-particle optics (10 atoms, 9×9×9 k-mesh, 62 empty bands, spin-polarised): 28 min on 4 vCPUs (AMD EPYC)."]}}